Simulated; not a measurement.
{"formula": "La2ZnSn", "space_group": "Fm-3m", "property": "plasma frequency and Fermi velocity", "method": {"name": "r²SCAN", "program": "The DFT code and BoltzTraP2 26.3.1", "known_error": "In our tests on 28 metals, its plasma frequencies missed the measured ones by 13% in the median and were mostly too high, most of all in the magnets Fe and FeSn, at 1.7 and 2.6 times the measured."}, "notes": ["BoltzTraP2 interpolated the bands from 413 irreducible k-points. The sums over the Fermi surface are at 300 K, without spin–orbit coupling. The plasma frequency is Drude's, unscreened. All electrons are taken to have one mean free path λ, which isn't calculated. Correlations that make electrons heavier are left out."], "structure": {"cell": {"a": 7.735}, "sites": [["La", "8c", 0.25, 0.25, 0.25], ["Zn", "4a", 0, 0, 0], ["Sn", "4b", 0.5, 0.5, 0.5]], "relaxed_in": "r²SCAN", "starting_structure": "a calculated one from the Alexandria database"}, "values": {"plasma_frequency_eV": 3.58, "rms_fermi_velocity_1e5_m_per_s": 4.82, "resistivity_times_mean_free_path_1e-16_ohm_m2": 21.6}, "ground_state": {"method": "r²SCAN", "program": "dft", "energy_above_hull_meV_per_atom": 101, "magnetic_order": "none"}, "notes_on_the_results": {"notes": ["On their own k-mesh, these sums have 0.61 states per eV and atom at the Fermi level."]}, "run_times": {"this_property": ["r²SCAN single point with band energies, 7 runs (4 atoms, 7×7×7 k-mesh): from 6 s (bands at 35 k-points) to 15 s (bands at 320 k-points) on 4 vCPUs (AMD EPYC), summing to 72 s.", "BoltzTraP2, band interpolation and Boltzmann transport, 4 runs (4 atoms, 4 bands): from 6 s (35 irreducible k-points) to 9 s (413 irreducible k-points) on 4 vCPUs (Intel Xeon), summing to 30 s.", "Together these used 6.8 vCPU-minutes."]}}